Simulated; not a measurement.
{"formula": "La6P2NSe3", "space_group": "C2/m", "property": "optical response and colour of a metal", "method": {"name": "r²SCAN+rVV10", "program": "dft", "known_error": "In our tests on 21 metals, its reflectance near 633 nm missed the measured one by 4 percentage points in the median, but by 19 to 28 in copper, TiN and AuAl₂, and in an earlier test by 38 in VN."}, "notes": ["The spectrum is that of independent particles, without local fields or spin–orbit coupling. The free electrons' damping isn't calculated, but taken as 0.1 eV. The transitions between bands are smeared by 0.1 eV, and their lifetimes, which would smooth peaks and dips, are left out.", "A reflectance is a flat surface's at normal incidence, and the colour is that of its mirror reflection in daylight. They and ε are means over polarisations. The film is free-standing and has that mean ε, and the sunlight is AM1.5G. The sphere is far smaller than the wavelength, and a value for a range is a mean over photon energy. The dip is the lowest clear local minimum from 390 to 750 nm, and its place is only rough.", "r²SCAN+rVV10 misplaces the f levels of La, so the transitions from or to them are unreliable.", "The lowest plasmon is taken as the first energy at which ε₁ rises through zero with an ε₂ under 2, or under 5 if that zero is sharp. The strongest peak of energy loss can lie far higher."], "structure": {"cell": {"a": 7.209, "b": 12.465, "c": 7.397, "beta": 108.99}, "sites": [["La", "4i", 0.2381, 0, 0.7756], ["La", "8j", 0.2299, 0.1563, 0.2214], ["P", "4g", 0, 0.334, 0], ["N", "2a", 0, 0, 0], ["Se", "2d", 0, 0.5, 0.5], ["Se", "4h", 0, 0.1731, 0.5]], "relaxed_in": "r²SCAN+rVV10", "starting_structure": "a calculated one from the Alexandria database"}, "values": {"unscreened_plasma_energy_of_free_electrons_eV": 3.5, "least_unscreened_plasma_energy_over_polarisations_eV": 3.09, "polarisation_of_plasmon_and_onset": "in the direction in which the crystal conducts best", "lowest_plasmon_eV": 1.57, "interband_onset_eV": null, "width_of_clear_window_above_plasmon_eV": 0.53, "reflectance_percent": {"450 nm": 26, "550 nm": 21, "633 nm": 13, "650 nm": 11}, "permittivity_at_633_nm": {"ε1": 4.2, "ε2": 0.92}, "dip_in_reflectance": {"wavelength_nm": 730, "reflectance_percent": 5}, "interband_ε2": {"0.5 eV": 15, "0.75 eV": 11, "1 eV": 5.3, "1.25 eV": 2.4, "1.5 eV": 1.3, "2 eV": 0.81, "3 eV": 4.6, "5 eV": 7.4}, "colour_CIELAB": {"L*": 52, "a*": -8, "b*": -10, "C*": 13}, "sunlight_absorbed_by_an_opaque_piece_percent": 61, "daylight_through_a_10_nm_film_percent": 75, "width_of_hyperbolic_range_eV": 0.0, "absorption_of_a_small_sphere_in_water_um2_per_um3": {"400 to 700 nm": 7.4, "700 to 1350 nm": 23}, "mean_interband_ε2_from_800_to_2500_nm": 5.9}, "ground_state": {"method": "r²SCAN+rVV10", "program": "dft", "energy_above_hull_meV_per_atom": 46, "magnetic_order": "none"}, "notes_on_the_results": {"notes": ["The free electrons' plasma energy is 3.50 eV (3.7 at 3° from a, 3.6 along b and 3.1 nearly perpendicular to the ab plane). The plasmon is given for light polarised in the direction in which the crystal conducts best. With the transitions between bands, the lowest plasmon lies at 1.57 eV, where that polarisation's ε₁ rises through zero and ε₂, with the free electrons' part, is 1.0.", "Up to 8 eV, the mean ε₂ of the transitions between bands has a local peak of 9.1 at 4.5 eV. For light polarised in the direction in which the crystal conducts best, the ε₂ of the transitions between bands is already over 1 at 0.3 eV, the lowest energy that is looked at, so no onset is given. But it falls under 1 higher up. Counting only energies below 5 eV, it stays there longest from 1.39 eV, and that stretch ends at 2.11 eV. It stays under 1 from the plasmon up to 2.11 eV, which is a clear window of 0.53 eV.", "Between 0.5 and 5 eV, a small sphere of it in water absorbs with its most prominent peak at 1.35 eV, where its cross-section for each volume is 69 μm² per μm³ and ε is −3.4 + 1.6i for the polarisation that absorbs most. The sphere's plasmon needs ε₁ near −3.5 and a small ε₂.", "From 6.84 eV to 7.04 eV, ε₁ is negative for one polarisation and positive for another. But to count as hyperbolic it has to be larger in size than ε₂ in both, and no such range is 0.05 eV wide. Within that stretch it comes nearest at 6.94 eV, where ε is −0.49 + 8.2i at 6° from a and 0.50 + 8.0i nearly perpendicular to the ab plane."]}, "run_times": {"this_property": ["r²SCAN+rVV10 single point with independent-particle optics (12 atoms, 192 k-points, 225 bands, k·p interpolation between the k-points): 1.9 min on 16 vCPUs (AMD EPYC)."]}}